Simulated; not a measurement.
{"formula": "La2Rh3IrGe4", "space_group": "P-4m2", "property": "surface energy and work function", "of": {"face": "(0 0 1)", "terminations": ["half a plane of La, with Ge at 1.34 Å beneath it as cut", "half a plane of La, with Ge at 1.39 Å beneath it as cut"]}, "method": {"name": "r²SCAN on a slab", "program": "dft", "known_error": "In our r²SCAN tests, work functions were 0.2 eV too low on average and up to 0.7 (37 faces of 16 crystals), and five elements' mean surface energies within 21% of measurement; compounds' are untested."}, "notes": ["The surface stress is rough: in our test on one face of a metal, it went from 0.8 to 1.9 N/m with the mesh and the thickness.", "The cut leaves half of one plane on each side, and a face that ends in a whole plane can have very different values.", "The cut breaks 22.8 La–Ge (3.25 to 3.27 Å), 17.1 La–Rh (3.38 to 3.40 Å), 5.7 Ge–Ge (2.73 Å) and 5.7 La–Ir (3.38 Å) bonds per nm², for the two new faces together.", "The slab's two sides differ, so its energy and stress are their means, and any pair of numbers is in the order of the terminations.", "The slab is bare and stoichiometric. A learned potential (PET-OMat) chose its cut and starting positions, from which r²SCAN relaxed it, with its middle held. A reconstruction may have been missed, and no other thickness was tried.", "The values leave out spin–orbit coupling."], "values": {"mean_surface_energy_J_per_m2": 1.24, "work_function_eV": [2.18, 2.16], "mean_tensile_surface_stress_averaged_over_directions_N_per_m": 0.8, "outer_atoms_move_out_from_slab_middle_A": [{"La": -0.43}, {"La": -0.45}]}, "structure": {"cell": {"a": 4.191, "c": 10.647}, "sites": [["La", "2g", 0, 0.5, 0.2512], ["Rh", "1a", 0, 0, 0], ["Rh", "1b", 0.5, 0.5, 0], ["Rh", "1c", 0.5, 0.5, 0.5], ["Ir", "1d", 0, 0, 0.5], ["Ge", "2g", 0, 0.5, 0.6226], ["Ge", "2g", 0, 0.5, 0.879]], "relaxed_in": "r²SCAN", "starting_structure": "a calculated one from the Materials Project", "slab": {"atoms": 20, "thickness_A": 10.6, "surface_cell": {"a": 5.93, "b": 5.93, "gamma": 90.0}}}, "ground_state": {"method": "r²SCAN", "program": "dft", "energy_above_hull_meV_per_atom": 0, "magnetic_order": "none"}, "notes_on_the_results": {"notes": ["Another cut of this face gives 1.12 J/m², as the mean of its two sides."]}, "run_times": {"this_property": ["The learned potential PET-OMat, first guess at the structure, which DFT may not use (10 atoms): 14 s on 4 vCPUs (AMD EPYC).", "The learned potential PET-OMat, screening and relaxations of candidate slabs, 3 runs (at most 112 atoms): from 31 s (1 face) to 3.0 min (13 faces) on 16 vCPUs, summing to 4.5 min.", "r²SCAN relaxation in a fixed cell, 5 runs (cell with vacuum): from 19 s (10 atoms, 81 k-points, 4 steps) to 3.4 min (30 atoms, 36 k-points, 7 steps) on 16 vCPUs (Intel Xeon), summing to 9.2 min.", "r²SCAN single point (10 atoms, 169 k-points, cell with vacuum): 63 s on 4 vCPUs (Intel Xeon).", "r²SCAN single point, 8 runs: from 23 s (10 atoms, 1,183 k-points) to 2.5 min (30 atoms, 65 k-points, cell with vacuum) on 16 vCPUs (Intel Xeon), summing to 9.0 min.", "Together these used 6.2 vCPU-hours.", "These runs were for 5 cuts of its faces together."]}}